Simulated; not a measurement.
{"material": "amorphous SiO₂/largely crystalline HfO₂ with an oxide layer of 75% Ba and 25% Pb", "family": "dipole layers between amorphous silica and largely crystalline hafnia", "design": {"dopant": "Pb", "codopant": "Ba", "share": 75}, "added_cations_1e14_per_cm2": {"Ba": 5.44, "Pb": 1.81}, "method": "Learned potentials made this structure. NEP89 quenched the two films, and PET-MAD relaxed them, and then, with every mass set to 25 u, melted the middle of the stack at 5000 K, held it at 3200 K for 4.5 ps, cooled it to 1400 K in 9 ps and then to 100 K, and relaxed it. r²SCAN at 500 eV (PAW, Γ point, dipole correction) then relaxed it for up to 12 steps, towards 0.12 eV/Å. Atoms tagged 0 stayed where the potentials put them, and those tagged 2 moved as one body. The undoped stacks' and crystalline oxides' values were calculated beforehand in the DFT code, with the same PAW files. A threshold shift is the vacuum step of a blank, which is the same stack with a layer of HfO₂, less this stack's.", "check_against_measurements": "This method missed its check: for six elements, differences between mean shifts were 0.32 V off, where 0.25 was allowed and predicting no change gives 0.44. That supports a large change's direction, and not its size. The other quantities are unchecked. No measured shift was compared for Ba. No measured shift was compared for Pb.", "limits": "There is no silicon channel, gate metal or fixed charge, and the layer was put at the interface by hand. The potentials have no explicit long-range electrostatics. PET-MAD's energies favour large dipoles more than r²SCAN's do, so it probably exaggerates differences between layers. The slab's free faces can set its gap. The melt's height is fixed by an assumed volume for each oxide, which the added thickness mostly repeats.", "note": "This is one small glass. Its step scatters from glass to glass by 0.6 to 1.2 V, depending on the layer, so only the mean of many is a prediction. A state's shares are as the DFT code divides it among the atoms, and another division would give other shares.", "zero_of_the_shifts": "The blank only adds HfO₂ to HfO₂, which should shift nothing, yet its vacuum step lies 0.26 ± 0.05 V from that of the stack with no layer, for an unknown cause. So the zero of these shifts is unsure by about that much, and those from the blank were mostly more negative than the measured ones.", "threshold_shift_of_all_cells_V": {"mean": -1.368, "standard_error": 0.085, "cells": 128, "mean_from_the_stack_with_no_layer": -1.103}, "r2SCAN": {"vacuum_step_hafnia_less_silica_eV": -0.319, "slab_gap_eV": 4.062, "highest_filled_state_shares": {"Si": 0.01, "O": 0.91, "Hf": 0.03, "Ba": 0.0, "Pb": 0.05}, "lowest_empty_state_shares": {"Si": 0.0, "O": 0.4, "Hf": 0.6, "Ba": 0.0, "Pb": 0.0}, "threshold_shift_V": -1.054, "largest_force_left_eV_per_angstrom": 0.09, "dopants": {"Ba": {"effective_coordination_number": 5.35, "oxygen_bond_angstrom": 2.717, "share_of_its_oxygens_on_Si": 0.75, "share_of_its_oxygens_on_Hf": 0.39}, "Pb": {"effective_coordination_number": 3.2, "oxygen_bond_angstrom": 2.314, "share_of_its_oxygens_on_Si": 0.8, "share_of_its_oxygens_on_Hf": 0.2}}, "Si_O_Si_bridges": 40, "oxygens_on_one_Si": 16, "O_O_bonds": 0}, "structure_from_the_learned_potentials": {"cell_angstrom": [10.5, 10.5, 30.0], "elements": "Si Si Si O Si O Si O O O O Si Si Si Si O O Si O Si Si O O Si O Si O O Si O O Si O Si O Si Si O Si Si Si O O O O O O O O Si O O O O Si O O O O O O O O O O O O O O O O O O Hf Hf O O O O O O O O O Hf O O O O O O O O Hf O O O Hf O Hf O O Hf O Hf Hf Hf O O O Hf O O Hf Hf O O Hf O O Hf Hf O O O Hf Hf O O Hf Hf O Hf O O O O Hf Hf O O Hf O O O Ba Pb Ba O O Ba Pb Ba O O O O Ba O Ba", "tags": "1011110001110111010111011010011010000100011100000101010010010000010101112111121121112221222121112212112211222222221122221121211112112121121212211111111111111111", "positions_angstrom": [[8.899, 9.754, 17.238], [4.583, 10.281, 6.369], [4.613, 6.234, 10.778], [0.823, 9.174, 9.582], [8.836, 8.388, 12.349], [4.592, 2.292, 11.827], [7.96, 3.932, 8.755], [3.571, 0.845, 5.612], [2.392, 4.998, 7.874], [9.606, 2.162, 12.27], [5.765, 6.961, 9.87], [5.976, 7.531, 13.329], [2.43, 1.911, 6.128], [10.195, 0.616, 12.533], [4.142, 3.285, 10.59], [2.947, 0.509, 9.968], [4.439, 0.126, 7.972], [0.888, 4.377, 15.532], [9.932, 1.533, 7.628], [5.733, 2.317, 13.028], [10.312, 7.902, 9.55], [1.454, 2.836, 15.723], [4.771, 2.489, 9.15], [1.814, 9.982, 10.654], [5.004, 4.663, 10.773], [3.667, 1.329, 8.774], [3.171, 6.425, 10.018], [2.744, 3.464, 5.7], [8.448, 7.494, 6.926], [7.213, 8.105, 12.364], [0.811, 0.524, 11.382], [3.612, 7.319, 6.656], [9.797, 4.444, 15.246], [7.721, 10.218, 6.188], [0.664, 5.128, 6.008], [2.115, 6.365, 8.705], [6.062, 6.389, 8.395], [4.978, 6.855, 18.936], [2.249, 4.91, 6.249], [8.604, 1.15, 8.481], [9.87, 1.815, 6.024], [2.589, 3.551, 10.68], [9.648, 7.73, 13.554], [8.388, 3.724, 10.357], [9.361, 3.34, 5.686], [0.924, 1.578, 5.559], [7.606, 2.42, 8.296], [9.434, 7.773, 8.204], [8.337, 8.736, 5.886], [8.387, 2.289, 11.181], [4.711, 6.505, 7.535], [0.381, 0.445, 13.979], [7.852, 10.403, 7.8], [9.4, 7.83, 10.885], [9.651, 4.77, 6.43], [9.295, 4.494, 8.003], [0.7, 6.504, 9.491], [6.132, 10.405, 5.843], [3.072, 6.178, 5.6], [5.782, 3.551, 14.008], [4.128, 8.732, 6.07], [7.008, 7.414, 7.62], [8.808, 6.131, 6.096], [6.715, 4.896, 8.384], [2.352, 7.602, 7.666], [9.001, 10.026, 12.348], [8.712, 0.802, 5.444], [2.639, 9.068, 11.63], [2.51, 1.845, 7.755], [8.702, 1.078, 10.096], [4.825, 6.909, 12.237], [7.06, 2.088, 12.037], [8.667, 1.647, 24.482], [3.424, 6.943, 20.366], [8.452, 10.241, 20.424], [5.017, 8.776, 16.837], [5.601, 1.256, 16.796], [8.637, 3.398, 22.528], [7.559, 8.853, 17.43], [6.406, 5.002, 17.14], [0.982, 8.633, 24.556], [9.597, 9.933, 18.775], [4.548, 5.129, 20.873], [2.085, 1.718, 20.228], [4.791, 5.136, 23.012], [8.67, 8.64, 24.492], [8.634, 10.387, 22.536], [9.316, 1.608, 20.774], [5.911, 3.389, 22.716], [3.421, 1.64, 24.494], [8.64, 6.898, 22.526], [6.972, 3.021, 19.231], [0.667, 6.892, 22.726], [3.251, 3.284, 20.473], [4.628, 1.642, 20.85], [9.863, 5.17, 20.903], [3.422, 8.631, 24.482], [7.381, 6.889, 24.108], [9.816, 6.912, 18.842], [10.047, 5.144, 23.013], [9.862, 3.701, 18.744], [8.809, 0.739, 16.674], [7.375, 3.393, 24.108], [3.388, 6.869, 22.534], [8.58, 6.897, 20.459], [3.088, 10.386, 20.366], [10.047, 8.639, 23.025], [3.381, 10.392, 22.537], [3.382, 3.38, 22.528], [3.42, 5.127, 24.488], [10.047, 1.641, 23.02], [0.98, 1.642, 24.55], [0.977, 5.141, 24.546], [7.378, 10.391, 24.116], [5.795, 8.826, 18.675], [9.836, 8.639, 20.931], [0.659, 3.391, 22.73], [2.132, 10.387, 24.125], [6.231, 8.637, 24.54], [0.66, 10.388, 22.742], [8.65, 3.498, 20.291], [5.808, 4.917, 18.977], [6.226, 5.14, 24.537], [6.894, 0.244, 19.357], [8.667, 5.148, 24.479], [0.624, 5.322, 18.882], [4.904, 10.24, 15.538], [4.423, 10.381, 18.868], [7.402, 5.33, 20.142], [2.13, 6.883, 24.119], [0.746, 8.554, 19.308], [4.559, 8.639, 20.798], [4.79, 1.641, 23.018], [2.037, 8.607, 20.845], [6.228, 1.646, 24.541], [1.844, 10.036, 18.747], [7.327, 8.391, 20.169], [4.798, 8.635, 23.015], [5.524, 1.604, 18.765], [5.906, 10.39, 22.732], [1.985, 7.014, 18.866], [2.131, 3.387, 24.117], [5.913, 6.885, 22.717], [2.046, 4.846, 20.178], [4.359, 3.4, 18.742], [0.872, 4.862, 12.0], [2.359, 1.724, 14.065], [5.028, 9.948, 11.555], [1.8, 5.06, 14.354], [6.434, 6.466, 14.388], [4.399, 5.301, 15.426], [0.99, 8.796, 14.78], [0.698, 1.566, 17.821], [1.192, 5.075, 17.003], [5.231, 8.818, 13.954], [10.05, 8.836, 16.505], [3.0, 0.103, 15.387], [8.438, 6.63, 15.978], [5.515, 0.923, 13.816], [7.714, 2.865, 15.884]]}, "structure_after_r2SCAN": {"cell_angstrom": [10.5, 10.5, 30.0], "elements": "Si Si Si O Si O Si O O O O Si Si Si Si O O Si O Si Si O O Si O Si O O Si O O Si O Si O Si Si O Si Si Si O O O O O O O O Si O O O O Si O O O O O O O O O O O O O O O O O O Hf Hf O O O O O O O O O Hf O O O O O O O O Hf O O O Hf O Hf O O Hf O Hf Hf Hf O O O Hf O O Hf Hf O O Hf O O Hf Hf O O O Hf Hf O O Hf Hf O Hf O O O O Hf Hf O O Hf O O O Ba Pb Ba O O Ba Pb Ba O O O O Ba O Ba", "tags": "1011110001110111010111011010011010000100011100000101010010010000010101112111121121112221222121112212112211222222221122221121211112112121121212211111111111111111", "positions_angstrom": [[9.19, 9.413, 16.876], [4.583, 10.281, 6.369], [4.589, 6.216, 10.742], [0.894, 9.117, 9.548], [8.85, 8.298, 12.262], [4.555, 2.332, 11.802], [7.96, 3.932, 8.755], [3.571, 0.845, 5.612], [2.392, 4.998, 7.874], [9.536, 2.067, 12.301], [5.744, 6.97, 9.855], [6.036, 7.412, 13.214], [2.43, 1.911, 6.128], [10.171, 0.523, 12.476], [4.115, 3.288, 10.55], [2.951, 0.485, 9.952], [4.439, 0.126, 7.972], [1.178, 4.158, 15.127], [9.932, 1.533, 7.628], [5.732, 2.218, 12.954], [10.347, 7.881, 9.514], [1.682, 2.615, 15.355], [4.771, 2.489, 9.15], [1.8, 9.994, 10.634], [4.983, 4.659, 10.699], [3.667, 1.329, 8.774], [3.157, 6.46, 9.999], [2.744, 3.464, 5.7], [8.448, 7.494, 6.926], [7.242, 7.988, 12.228], [0.717, 0.526, 11.245], [3.612, 7.319, 6.656], [10.127, 4.256, 14.662], [7.721, 10.218, 6.188], [0.664, 5.128, 6.008], [2.115, 6.365, 8.705], [6.062, 6.389, 8.395], [5.276, 6.445, 18.543], [2.249, 4.91, 6.249], [8.604, 1.15, 8.481], [9.87, 1.815, 6.024], [2.562, 3.526, 10.555], [9.701, 7.576, 13.393], [8.393, 3.686, 10.357], [9.361, 3.34, 5.686], [0.924, 1.578, 5.559], [7.606, 2.42, 8.296], [9.434, 7.773, 8.204], [8.337, 8.736, 5.886], [8.371, 2.23, 11.159], [4.711, 6.505, 7.535], [0.457, 0.254, 13.842], [7.852, 10.403, 7.8], [9.4, 7.81, 10.795], [9.651, 4.77, 6.43], [9.295, 4.494, 8.003], [0.69, 6.465, 9.454], [6.132, 10.405, 5.843], [3.072, 6.178, 5.6], [5.936, 3.392, 13.977], [4.128, 8.732, 6.07], [7.008, 7.414, 7.62], [8.808, 6.131, 6.096], [6.715, 4.896, 8.384], [2.352, 7.602, 7.666], [8.974, 9.936, 12.31], [8.712, 0.802, 5.444], [2.592, 9.151, 11.704], [2.51, 1.845, 7.755], [8.727, 1.041, 10.074], [4.806, 6.858, 12.198], [6.997, 1.94, 11.896], [9.017, 1.251, 24.08], [3.733, 6.54, 19.959], [8.788, 9.844, 20.045], [5.233, 8.41, 16.53], [5.928, 0.947, 16.492], [8.986, 3.002, 22.126], [7.845, 8.519, 17.056], [6.814, 4.699, 16.851], [1.332, 8.237, 24.154], [9.909, 9.578, 18.4], [4.896, 4.737, 20.491], [2.428, 1.346, 19.814], [5.141, 4.739, 22.61], [9.02, 8.243, 24.09], [8.984, 9.99, 22.134], [9.67, 1.209, 20.38], [6.261, 2.992, 22.314], [3.771, 1.244, 24.092], [8.989, 6.501, 22.125], [7.35, 2.631, 18.841], [1.016, 6.496, 22.325], [3.582, 2.911, 20.081], [4.968, 1.277, 20.463], [10.244, 4.779, 20.481], [3.772, 8.234, 24.08], [7.73, 6.492, 23.706], [10.114, 6.529, 18.436], [10.397, 4.747, 22.612], [10.206, 3.306, 18.313], [9.094, 0.396, 16.315], [7.725, 2.997, 23.706], [3.737, 6.473, 22.132], [8.918, 6.503, 20.074], [3.397, 10.002, 19.969], [10.397, 8.242, 22.623], [3.731, 9.996, 22.136], [3.732, 2.984, 22.126], [3.77, 4.73, 24.086], [10.397, 1.245, 22.618], [1.33, 1.245, 24.149], [1.327, 4.745, 24.144], [7.728, 9.994, 23.714], [6.091, 8.454, 18.336], [10.176, 8.239, 20.532], [1.009, 2.995, 22.328], [2.481, 9.99, 23.724], [6.581, 8.24, 24.138], [1.01, 9.992, 22.34], [9.031, 3.094, 19.888], [6.176, 4.533, 18.66], [6.576, 4.743, 24.136], [7.202, -0.156, 19.038], [9.017, 4.751, 24.077], [0.929, 4.956, 18.506], [4.991, 10.003, 15.396], [4.736, 10.034, 18.486], [7.759, 4.908, 19.837], [2.48, 6.487, 23.717], [1.062, 8.177, 18.89], [4.897, 8.254, 20.373], [5.14, 1.244, 22.616], [2.365, 8.212, 20.434], [6.578, 1.25, 24.139], [2.165, 9.654, 18.353], [7.665, 7.974, 19.765], [5.148, 8.238, 22.614], [5.875, 1.243, 18.461], [6.256, 9.994, 22.33], [2.298, 6.636, 18.46], [2.481, 2.991, 23.715], [6.262, 6.489, 22.316], [2.415, 4.487, 19.748], [4.721, 3.04, 18.369], [0.74, 4.71, 11.945], [2.527, 1.405, 13.751], [5.089, 9.858, 11.444], [2.153, 4.852, 14.017], [6.538, 6.339, 14.229], [4.581, 5.197, 15.395], [1.224, 8.573, 14.405], [1.04, 1.149, 17.356], [1.422, 4.844, 16.597], [5.32, 8.726, 13.794], [10.376, 8.499, 16.191], [3.07, -0.126, 15.281], [8.702, 6.325, 15.662], [5.43, 0.791, 13.648], [8.011, 2.574, 15.612]]}, "run_times": ["melt and quench of 2 cells with the learned potential PET-MAD, 64 runs (160 atoms): 2,989 to 5,808 s each on 4 vCPUs (AMD EPYC, Intel Xeon).", "r²SCAN relaxation, 128 runs (160 atoms): 133 to 1,210 s each on 16 vCPUs (AMD EPYC, Intel Xeon).", "HSE06 single point, 4 runs (160 atoms): 426 to 1,100 s each on 16 vCPUs (AMD EPYC, Intel Xeon)."]}